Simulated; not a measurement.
{"formula": "VFePt6", "space_group": "P4/mmm", "property": "magnetocrystalline anisotropy and orbital moments", "method": {"name": "r²SCAN with spin–orbit coupling, in the projected form, by second variation, summed by tetrahedra", "program": "dft", "known_error": "On 20 ferromagnetic metals in our tests, given their measured structures and orders, it had the measured easy direction for 16 and the anisotropy constant within a factor of two for 10, but another order can reverse its sign. r²SCAN has no unique form for spins that can tilt. On 60 random magnets with small cells, in the DFT code but with smearing, older PAW data and coarser k-meshes, the spin–orbit part in its multicollinear form, which we trust less, differed from the projected form's by a median of 21%, and had the other sign for 6. In the projected form, second variation came within 10% of self-consistent runs for 56 of the 58 of those that had both."}, "notes": ["The anisotropy field is 2K/M, the magnetic hardness is √(K/μ₀M²), and the bound on the energy product is for a coercivity as large as that field.", "With so heavy an element, second variation can be a third off a self-consistent result.", "The anisotropy is for 0 K, and includes the dipolar energy. We haven't tested the orbital moments against measurements.", "An element's sites are numbered as they come in the structure.", "The remaining notes are on the crystal's structure and ground state.", "r²SCAN can give a metal moments that are too large, or that the real one lacks, and can choose the wrong order."], "structure": {"cell": {"a": 3.89, "c": 7.784}, "sites": [["V", "1a", 0, 0, 0], ["Fe", "1b", 0, 0, 0.5], ["Pt", "1c", 0.5, 0.5, 0], ["Pt", "1d", 0.5, 0.5, 0.5], ["Pt", "4i", 0, 0.5, 0.2491]], "relaxed_in": "r²SCAN", "starting_structure": "a calculated one from the Alexandria database"}, "values": {"anisotropy_constant_MJ_per_m3": 3.61, "anisotropy_energy_meV_per_magnetic_atom": 1.3, "easy_axis": "c", "direction_is_clear_of_the_k_point_error": true, "anisotropy_field_T": 15, "magnetic_hardness_parameter": 3.47, "bound_on_the_energy_product_kJ_per_m3": 75, "spin_magnetisation_T": 0.61, "orbital_moments_μB": {"spins along c": {"V": 0.107, "Fe": 0.075, "Pt1": -0.039, "Pt2": 0.073, "Pt3": 0.022}, "spins along a": {"V": 0.076, "Fe": 0.061, "Pt1": -0.014, "Pt2": 0.057, "Pt3": 0.025}}}, "ground_state": {"method": "r²SCAN", "program": "dft", "energy_above_hull_meV_per_atom": 0, "magnetic_order": "ferromagnetic"}, "notes_on_the_results": {"notes": ["Spin–orbit coupling is added to the collinear state by second variation. In r²SCAN the spin moments within atomic spheres are V 1.48, Fe 3.61, Pt1 0.11, Pt2 0.30, Pt3 0.19 μB. The magnetic atoms are taken to be those of V and Fe.", "The easy axis is c. Spins at right angles to it, along a, cost 1.33 meV per magnetic atom more, so K = 3.61 MJ/m³, to within about 0.19 from the k-points and how they are summed.", "In meV per magnetic atom, the energy along a less that along c is made of +1.47 from spin–orbit coupling in second variation with smearing, −0.14 from removing the smearing and −0.01 from the dipolar fields between the atoms (without a sample's shape). Half the change in each element's spin–orbit energy is V −0.10, Fe +0.07, Pt +1.62. That splits what two elements cause together equally between them, and would add up to the first part if second order were exact.", "Orbital moments are means over a site's atoms, projected on orthogonalised (Löwdin) atomic orbitals, in second variation, and positive where parallel to the atom's spin.", "The dipolar part is summed over the spin density of the run without spin–orbit coupling. It leaves out each atom's field on itself, taking an atom to be all the points that lie nearest to it.", "In its projected form, r²SCAN sees the spin density only along the direction that is being tested, so a tilt of the spins away from that direction has no exchange field.", "The finest k-mesh has 3,456 points. The directions' energies are summed on it by tetrahedra, which have no smearing but converge more slowly with the k-mesh. The density, the spin and orbital moments and the elements' shares have a Gaussian smearing of 0.1 eV. The PAW data and the cutoff, of 627 eV, are the defaults of the DFT code."]}, "run_times": {"this_property": ["r²SCAN single point (8 atoms, 432 k-points, spin-polarised): 34 s on 4 vCPUs (Intel Xeon).", "NumPy and SciPy, dipolar sum over the spin density: 4 s on 4 vCPUs (Intel Xeon).", "r²SCAN single point with force-theorem magnetic anisotropy, continued from the converged state (8 atoms, 432 k-points, 3,456-point k-mesh for the non-self-consistent bands, spin-polarised): 4.6 min on 4 vCPUs (Intel Xeon).", "Together these used 21 vCPU-minutes."]}}